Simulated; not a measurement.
{"formula": "NbAu2", "space_group": "P6/mmm", "property": "relaxed structure and formation energy", "method": {"name": "r²SCAN", "program": "our DFT code", "known_error": "On alloys and other crystals with few anions or none in our tests, it missed measured formation enthalpies by 0.05 eV per atom and volumes by 1.5% on average."}, "notes": ["A learned potential took the relaxation's first steps, and DFT finished it. No distortion of lower symmetry was looked for, except any that an order of spins or orbitals brings, so the crystal may be unstable against one.", "The values with spin–orbit coupling rest on a further run, with no atom moved. All the others leave it out. In our tests on six compounds, our DFT code and VASP differed by 0.01 eV per atom on average in the coupling's effect on the formation energy.", "The hull is built from a list of measured and predicted phases of these elements, in the same method. Most of those were relaxed by a learned potential and then loosely by DFT, which in a few left the potential's cell as it was.", "In our tests the cohesive energies of 22 transition metals missed by 0.4 eV per atom on average, and a compound carries its elements' errors in proportion.", "The states at the Fermi level are averaged over about 0.1 eV.", "The formation energy is relative to bcc Nb and fcc Au."], "caution": "Some of these results are doubtful; see the notes after them.", "values": {"formation_energy_eV_per_atom": -0.168, "energy_above_hull_meV_per_atom": 0, "cohesive_energy_eV_per_atom": 4.59, "band_gap_eV": 0.0, "states_at_fermi_level_per_eV_per_atom": 0.27, "unenhanced_sommerfeld_coefficient_mJ_per_K2_per_mol_of_atoms": 0.65, "density_g_per_cm3": 15.66, "volume_Å3_per_atom": 17.2, "magnetic_order": "none", "formation_energy_with_spin_orbit_eV_per_atom": -0.212, "band_gap_with_spin_orbit_eV": 0.0, "states_at_fermi_level_with_spin_orbit_per_eV_per_atom": 0.26, "dimensions_of_bonding": 3, "is_polar": false, "nearest_neighbours_Å": {"Au–Au": 2.69, "Nb–Nb": 2.74}, "neighbours": {"Nb": "2 Nb at 2.74 Å (180° apart) and 12 Au at 3.02 Å", "Au": "5 Au (3 at 2.69 and 2 at 2.74 Å) and 6 Nb at 3.02 Å"}, "lowest_mixture_of_other_formulas": [{"formula": "NbAu3", "space_group": "P4/mmm", "share_of_atoms": 0.762, "formation_energy_eV_per_atom": -0.123, "structure_is_from": "Alexandria"}, {"formula": "Nb3Au2", "space_group": "I4/mmm", "share_of_atoms": 0.238, "formation_energy_eV_per_atom": -0.193, "structure_is_from": "the Materials Project"}], "energy_above_that_mixture_meV_per_atom": -29}, "measured": ["Measured at an unlisted temperature: a = 4.610 Å and c = 2.720 Å (Naturwissenschaften 47, 512, 1960; COD 1510446). The relaxed volume is 3.1% larger.", "Measured: volume 16.69 Å³/atom (diffraction).", "Measured: volume 16.89 Å³/atom (diffraction)."], "structure": {"cell": {"a": 4.662, "c": 2.743}, "sites": [["Nb", "1a", 0, 0, 0], ["Au", "2d", "1/3", "2/3", 0.5]], "relaxed_in": "r²SCAN", "before_relaxation": {"source": "a measured one from the Crystallography Open Database", "space_group": "P6/mmm", "cell": {"a": 4.61, "c": 2.72}, "sites": [["Nb", "1a", 0, 0, 0], ["Au", "2d", "1/3", "2/3", 0.5]]}}, "notes_on_the_results": {"notes": ["Learned potentials relaxed some other structures of this formula and put them higher, and DFT didn't calculate them, so one may still be lower. The nearest is in space group Cmcm, and is estimated to lie about 35 meV per atom higher.", "The relaxed crystal is itself among the listed phases, one from the Materials Project, and the Materials Project or the COD lists a sample in its space group.", "No lower state came from starting with parallel spins."]}, "run_times": {"relaxation_and_ground_state": ["Our DFT code, r²SCAN single point, 4 runs (3 atoms): from 2 s (832 k-points, light settings) to 7 s (832 k-points, spin-polarised, light settings) on 4 vCPUs (AMD EPYC), summing to 23 s.", "Our DFT code, r²SCAN relaxation, 3 runs (3 atoms): from 30 s (4,704 k-points, 5 steps) to 64 s (896 k-points, spin-polarised, 6 steps) on 4 vCPUs (AMD EPYC), summing to 2.1 min.", "Our DFT code, r²SCAN single point with band energies (3 atoms, 1,134 k-points, bands at 320 k-points): 7 s on 4 vCPUs (AMD EPYC).", "Our DFT code, r²SCAN single point with density of states (3 atoms, 3,087 k-points): 11 s on 4 vCPUs (AMD EPYC).", "Our DFT code, r²SCAN+SOC single point with density of states (3 atoms, 3,087 k-points): 14 s on 16 vCPUs (AMD EPYC).", "Together these used 15 vCPU-minutes."]}}